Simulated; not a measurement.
{"material": "amorphous Mg₀.₈Si₀.₂O₁.₂ on GaN", "family": "amorphous insulators on GaN and silicon carbide", "design": {"channel": "GaN", "host": "Mg", "guest": "Si", "share": 0.2, "nitrogen": 0}, "what": "one periodic stack of amorphous Mg₀.₈Si₀.₂O₁.₂ and GaN(0001), with two interfaces", "formula": "Ga120Mg48H18N120O81Si12", "method": "Quenched from the melt with the learned potential PET-MAD, and partly relaxed in r²SCAN with the channel's inner planes held. The barriers use this stack's line-up, HSE06 edges for the channel, and dielectric-dependent PBE0 edges for the vibrating glass. The channel is two mirrored halves, whose backs are capped with hydrogen and face each other across a gap.", "check_against_measurements": {"summary": "Barriers for holes were compared with 18 photoemission values from three groups, mostly of simple oxides on GaN. A change of insulator within one group's values was 0.63 eV off, against 1.03 eV for predicting no change, but among the metal oxides alone it was hardly better than predicting no change. Barriers for electrons failed the same check (1.6 eV off, no better than no change), and oxynitrides, the interface's own dipole and the other properties are unchecked.", "properties": {"barrier for holes": {"bar": "missed, with an error in a change of 0.63 eV, where 0.5 was allowed and predicting no change gives 1.03", "least_change_taken_as_resolved": "0.65 eV"}}, "failed": {"barrier for electrons": "an error in a change of 1.63 eV, against a bar of 0.50 and 1.60 for predicting no change"}}, "known_limit": "Against 12 measured cases on GaN and SiC, ten of this method's conduction edges were within about 0.8 eV, as often high as low. MgO's was about 3 eV too low, and that of an oxide of Al and Ti 1.5 eV too high. So a change in the barrier for electrons between insulators was no better than predicting none.", "caveats": ["By our own rule, a cell is partly crystallised if its cations' strongest Bragg peak is over half a perfect crystal's. Glassy ones have 0.15 to 0.4 of it, and some lie between.", "The hybrid's gaps of these glasses can miss those of real films by about 2 eV either way. Silica's is 9.9 eV against a measured 8.9 (Afanas'ev and Stesmans, 2000), and MgO's barriers on GaN are 2.3 eV for holes and 0.1 for electrons, against a measured 1.2 and 2.8 (Supardan and colleagues, 2019)."], "why_null": "On GaN, this method put the conduction edge about 3 eV too low for MgO, and 1.5 eV too high for an oxide of Al and Ti, so it gives no barrier for electrons for insulators like those.", "against_photoemission": "This very pair wasn't compared. In the check's MgO on GaN, the insulator's conduction edge over the channel's valence edge is 2.91 eV below one group's measured value, and the barrier for holes is 1.12 eV above one group's measured value. This design may miss by another amount.", "quench_ps": 13.8, "partly_crystallised": false, "strongest_bragg_peak_of_the_cations": 0.327, "barriers_ev": {"electrons": null, "holes": 1.586}, "r2scan_gap_at_one_k_point_ev": 1.428, "largest_force_left_ev_angstrom": 0.107, "structure_from_learned_potential": {"lattice_angstrom": [[9.567, 5.524, 0.0], [-9.567, 5.524, 0.0], [0.0, 0.0, 46.445]], "sites_fractional": [["Ga", 0.0045, 0.4999, 0.6053], ["Ga", 0.168, 0.8303, 0.6044], ["Ga", 0.0038, 0.0035, 0.6035], ["Ga", 0.1747, 0.3377, 0.6029], ["Ga", 0.3378, 0.6639, 0.605], ["Ga", 0.3369, 0.1664, 0.6047], ["Ga", 0.5015, 0.5012, 0.6044], ["Ga", 0.6703, 0.8341, 0.6044], ["Ga", 0.504, 0.0011, 0.604], ["Ga", 0.6667, 0.3335, 0.6047], ["Ga", 0.8367, 0.6685, 0.6041], ["Ga", 0.8382, 0.1672, 0.6041], ["N", 0.1708, 0.6648, 0.5909], ["N", 0.3352, 0.9989, 0.5906], ["N", 0.172, 0.1691, 0.5901], ["N", 0.3387, 0.5025, 0.5893], ["N", 0.5015, 0.8325, 0.5908], ["N", 0.5017, 0.3344, 0.5906], ["N", 0.6689, 0.6663, 0.5904], ["N", 0.8355, 0.0005, 0.5898], ["N", 0.6707, 0.1688, 0.5905], ["N", 0.8365, 0.4996, 0.5912], ["N", 0.0033, 0.8347, 0.5903], ["N", 0.0046, 0.3345, 0.5905], ["Ga", 0.1674, 0.6662, 0.5486], ["Ga", 0.3336, 0.9999, 0.5485], ["Ga", 0.1676, 0.1669, 0.5481], ["Ga", 0.3344, 0.5008, 0.5478], ["Ga", 0.4999, 0.833, 0.5486], ["Ga", 0.5, 0.3335, 0.5485], ["Ga", 0.6668, 0.6666, 0.5484], ["Ga", 0.8335, 0.9999, 0.5481], ["Ga", 0.6671, 0.167, 0.5484], ["Ga", 0.8339, 0.4998, 0.5488], ["Ga", 0.0004, 0.8336, 0.5483], ["Ga", 0.0004, 0.3337, 0.5484], ["N", 0.0, 0.5, 0.5344], ["N", 0.1667, 0.8333, 0.5344], ["N", 0.0, 0.0, 0.5344], ["N", 0.1667, 0.3333, 0.5344], ["N", 0.3333, 0.6667, 0.5344], ["N", 0.3333, 0.1667, 0.5344], ["N", 0.5, 0.5, 0.5344], ["N", 0.6667, 0.8333, 0.5344], ["N", 0.5, 0.0, 0.5344], ["N", 0.6667, 0.3333, 0.5344], ["N", 0.8333, 0.6667, 0.5344], ["N", 0.8333, 0.1667, 0.5344], ["Ga", 0.0, 0.5, 0.4923], ["Ga", 0.1667, 0.8333, 0.4923], ["Ga", 0.0, 0.0, 0.4923], ["Ga", 0.1667, 0.3333, 0.4923], ["Ga", 0.3333, 0.6667, 0.4923], ["Ga", 0.3333, 0.1667, 0.4923], ["Ga", 0.5, 0.5, 0.4923], ["Ga", 0.6667, 0.8333, 0.4923], ["Ga", 0.5, 0.0, 0.4923], ["Ga", 0.6667, 0.3333, 0.4923], ["Ga", 0.8333, 0.6667, 0.4923], ["Ga", 0.8333, 0.1667, 0.4923], ["N", 0.1667, 0.6667, 0.4785], ["N", 0.3333, 1.0, 0.4785], ["N", 0.1667, 0.1667, 0.4785], ["N", 0.3333, 0.5, 0.4785], ["N", 0.5, 0.8333, 0.4785], ["N", 0.5, 0.3333, 0.4785], ["N", 0.6667, 0.6667, 0.4785], ["N", 0.8333, 1.0, 0.4785], ["N", 0.6667, 0.1667, 0.4785], ["N", 0.8333, 0.5, 0.4785], ["N", 0.0, 0.8333, 0.4785], ["N", 1.0, 0.3333, 0.4785], ["Ga", 0.1667, 0.6667, 0.4363], ["Ga", 0.3333, 1.0, 0.4363], ["Ga", 0.1667, 0.1667, 0.4363], ["Ga", 0.3333, 0.5, 0.4363], ["Ga", 0.5, 0.8333, 0.4363], ["Ga", 0.5, 0.3333, 0.4363], ["Ga", 0.6667, 0.6667, 0.4363], ["Ga", 0.8333, 1.0, 0.4363], ["Ga", 0.6667, 0.1667, 0.4363], ["Ga", 0.8333, 0.5, 0.4363], ["Ga", 0.0, 0.8333, 0.4363], ["Ga", 1.0, 0.3333, 0.4363], ["N", 0.0, 0.5, 0.4226], ["N", 0.1667, 0.8333, 0.4226], ["N", 0.0, 0.0, 0.4226], ["N", 0.1667, 0.3333, 0.4226], ["N", 0.3333, 0.6667, 0.4226], ["N", 0.3333, 0.1667, 0.4226], ["N", 0.5, 0.5, 0.4226], ["N", 0.6667, 0.8333, 0.4226], ["N", 0.5, 0.0, 0.4226], ["N", 0.6667, 0.3333, 0.4226], ["N", 0.8333, 0.6667, 0.4226], ["N", 0.8333, 0.1667, 0.4226], ["Ga", 0.0, 0.5, 0.3804], ["Ga", 0.1667, 0.8333, 0.3804], ["Ga", 0.0, 0.0, 0.3804], ["Ga", 0.1667, 0.3333, 0.3804], ["Ga", 0.3333, 0.6667, 0.3804], ["Ga", 0.3333, 0.1667, 0.3804], ["Ga", 0.5, 0.5, 0.3804], ["Ga", 0.6667, 0.8333, 0.3804], ["Ga", 0.5, 0.0, 0.3804], ["Ga", 0.6667, 0.3333, 0.3804], ["Ga", 0.8333, 0.6667, 0.3804], ["Ga", 0.8333, 0.1667, 0.3804], ["N", 0.1667, 0.6667, 0.3666], ["N", 0.3333, 1.0, 0.3666], ["N", 0.1667, 0.1667, 0.3666], ["N", 0.3333, 0.5, 0.3666], ["N", 0.5, 0.8333, 0.3666], ["N", 0.5, 0.3333, 0.3666], ["N", 0.6667, 0.6667, 0.3666], ["N", 0.8333, 1.0, 0.3666], ["N", 0.6667, 0.1667, 0.3666], ["N", 0.8333, 0.5, 0.3666], ["N", 0.0, 0.8333, 0.3666], ["N", 1.0, 0.3333, 0.3666], ["H", 0.3333, 1.0, 0.3447], ["H", 0.1667, 0.1667, 0.3447], ["H", 0.3333, 0.5, 0.3447], ["H", 0.5, 0.8333, 0.3447], ["H", 0.6667, 0.6667, 0.3447], ["H", 0.6667, 0.1667, 0.3447], ["H", 0.8333, 0.5, 0.3447], ["H", 0.0, 0.8333, 0.3447], ["H", 1.0, 0.3333, 0.3447], ["Ga", 0.9962, 0.5052, 0.001], ["Ga", 0.1651, 0.8353, 0.9995], ["Ga", 0.0003, 0.9984, 0.0005], ["Ga", 0.1625, 0.3323, 0.0002], ["Ga", 0.3288, 0.6664, 0.9996], ["Ga", 0.33, 0.1652, 0.0072], ["Ga", 0.4981, 0.5016, 0.0022], ["Ga", 0.6636, 0.831, 0.0014], ["Ga", 0.5009, 0.9956, 0.9992], ["Ga", 0.6666, 0.3262, 0.9992], ["Ga", 0.8288, 0.666, 0.0021], ["Ga", 0.8293, 0.1571, 0.9994], ["N", 0.1635, 0.6686, 0.0143], ["N", 0.3344, 0.0002, 0.0137], ["N", 0.1655, 0.1683, 0.0151], ["N", 0.3297, 0.4978, 0.0141], ["N", 0.4966, 0.8291, 0.0144], ["N", 0.5005, 0.3326, 0.0126], ["N", 0.6638, 0.6652, 0.0155], ["N", 0.8326, 0.9956, 0.0144], ["N", 0.6658, 0.1621, 0.0138], ["N", 0.8262, 0.4973, 0.0139], ["N", 0.9976, 0.8302, 0.0143], ["N", 0.9939, 0.3327, 0.0128], ["Ga", 0.1665, 0.6668, 0.056], ["Ga", 0.3336, 0.998, 0.0565], ["Ga", 0.165, 0.167, 0.0571], ["Ga", 0.3322, 0.5, 0.056], ["Ga", 0.4994, 0.8325, 0.056], ["Ga", 0.5021, 0.3348, 0.0565], ["Ga", 0.6669, 0.6673, 0.0569], ["Ga", 0.8332, 0.9997, 0.0561], ["Ga", 0.6669, 0.1658, 0.0557], ["Ga", 0.8327, 0.4996, 0.0561], ["Ga", 0.0002, 0.8331, 0.0561], ["Ga", 0.9988, 0.3332, 0.0554], ["N", 0.0, 0.5, 0.0697], ["N", 0.1667, 0.8333, 0.0697], ["N", 0.0, 0.0, 0.0697], ["N", 0.1667, 0.3333, 0.0697], ["N", 0.3333, 0.6667, 0.0697], ["N", 0.3333, 0.1667, 0.0697], ["N", 0.5, 0.5, 0.0697], ["N", 0.6667, 0.8333, 0.0697], ["N", 0.5, 0.0, 0.0697], ["N", 0.6667, 0.3333, 0.0697], ["N", 0.8333, 0.6667, 0.0697], ["N", 0.8333, 0.1667, 0.0697], ["Ga", 0.0, 0.5, 0.1118], ["Ga", 0.1667, 0.8333, 0.1118], ["Ga", 0.0, 0.0, 0.1118], ["Ga", 0.1667, 0.3333, 0.1118], ["Ga", 0.3333, 0.6667, 0.1118], ["Ga", 0.3333, 0.1667, 0.1118], ["Ga", 0.5, 0.5, 0.1118], ["Ga", 0.6667, 0.8333, 0.1118], ["Ga", 0.5, 0.0, 0.1118], ["Ga", 0.6667, 0.3333, 0.1118], ["Ga", 0.8333, 0.6667, 0.1118], ["Ga", 0.8333, 0.1667, 0.1118], ["N", 0.1667, 0.6667, 0.1256], ["N", 0.3333, 1.0, 0.1256], ["N", 0.1667, 0.1667, 0.1256], ["N", 0.3333, 0.5, 0.1256], ["N", 0.5, 0.8333, 0.1256], ["N", 0.5, 0.3333, 0.1256], ["N", 0.6667, 0.6667, 0.1256], ["N", 0.8333, 1.0, 0.1256], ["N", 0.6667, 0.1667, 0.1256], ["N", 0.8333, 0.5, 0.1256], ["N", 0.0, 0.8333, 0.1256], ["N", 1.0, 0.3333, 0.1256], ["Ga", 0.1667, 0.6667, 0.1678], ["Ga", 0.3333, 1.0, 0.1678], ["Ga", 0.1667, 0.1667, 0.1678], ["Ga", 0.3333, 0.5, 0.1678], ["Ga", 0.5, 0.8333, 0.1678], ["Ga", 0.5, 0.3333, 0.1678], ["Ga", 0.6667, 0.6667, 0.1678], ["Ga", 0.8333, 1.0, 0.1678], ["Ga", 0.6667, 0.1667, 0.1678], ["Ga", 0.8333, 0.5, 0.1678], ["Ga", 0.0, 0.8333, 0.1678], ["Ga", 1.0, 0.3333, 0.1678], ["N", 0.0, 0.5, 0.1815], ["N", 0.1667, 0.8333, 0.1815], ["N", 0.0, 0.0, 0.1815], ["N", 0.1667, 0.3333, 0.1815], ["N", 0.3333, 0.6667, 0.1815], ["N", 0.3333, 0.1667, 0.1815], ["N", 0.5, 0.5, 0.1815], ["N", 0.6667, 0.8333, 0.1815], ["N", 0.5, 0.0, 0.1815], ["N", 0.6667, 0.3333, 0.1815], ["N", 0.8333, 0.6667, 0.1815], ["N", 0.8333, 0.1667, 0.1815], ["Ga", 0.0, 0.5, 0.2237], ["Ga", 0.1667, 0.8333, 0.2237], ["Ga", 0.0, 0.0, 0.2237], ["Ga", 0.1667, 0.3333, 0.2237], ["Ga", 0.3333, 0.6667, 0.2237], ["Ga", 0.3333, 0.1667, 0.2237], ["Ga", 0.5, 0.5, 0.2237], ["Ga", 0.6667, 0.8333, 0.2237], ["Ga", 0.5, 0.0, 0.2237], ["Ga", 0.6667, 0.3333, 0.2237], ["Ga", 0.8333, 0.6667, 0.2237], ["Ga", 0.8333, 0.1667, 0.2237], ["N", 0.1667, 0.6667, 0.2375], ["N", 0.3333, 1.0, 0.2375], ["N", 0.1667, 0.1667, 0.2375], ["N", 0.3333, 0.5, 0.2375], ["N", 0.5, 0.8333, 0.2375], ["N", 0.5, 0.3333, 0.2375], ["N", 0.6667, 0.6667, 0.2375], ["N", 0.8333, 1.0, 0.2375], ["N", 0.6667, 0.1667, 0.2375], ["N", 0.8333, 0.5, 0.2375], ["N", 0.0, 0.8333, 0.2375], ["N", 1.0, 0.3333, 0.2375], ["H", 0.3333, 1.0, 0.2594], ["H", 0.1667, 0.1667, 0.2594], ["H", 0.3333, 0.5, 0.2594], ["H", 0.5, 0.8333, 0.2594], ["H", 0.6667, 0.6667, 0.2594], ["H", 0.6667, 0.1667, 0.2594], ["H", 0.8333, 0.5, 0.2594], ["H", 0.0, 0.8333, 0.2594], ["H", 1.0, 0.3333, 0.2594], ["O", 0.8008, 0.1641, 0.8557], ["Mg", 0.0954, 0.2354, 0.7694], ["Si", 0.2058, 0.7795, 0.779], ["Si", 0.7146, 0.3698, 0.7107], ["O", 0.1661, 0.9897, 0.6904], ["O", 0.674, 0.8364, 0.6438], ["Mg", 0.1788, 0.1683, 0.664], ["Mg", 0.4887, 0.3309, 0.666], ["O", 0.2384, 0.9037, 0.7553], ["O", 0.6669, 0.814, 0.9611], ["O", 0.5732, 0.871, 0.9], ["O", 0.5489, 0.6318, 0.8036], ["O", 0.8552, 0.8321, 0.6897], ["O", 0.8397, 0.6698, 0.6439], ["O", 0.2851, 0.5055, 0.9048], ["Si", 0.6131, 0.2505, 0.9284], ["Mg", 0.6812, 0.1688, 0.6604], ["O", 0.2619, 0.783, 0.9072], ["Mg", 0.7717, 0.8942, 0.72], ["Mg", 0.2696, 0.8238, 0.8362], ["O", 0.7626, 0.5245, 0.6964], ["Mg", 0.353, 0.9525, 0.9375], ["Mg", 0.5014, 0.9071, 0.72], ["O", 0.6278, 0.7199, 0.7367], ["Mg", 0.658, 0.9843, 0.9376], ["O", 0.0946, 0.775, 0.8033], ["O", 0.066, 0.3357, 0.8033], ["O", 0.2997, 0.6455, 0.9613], ["O", 0.041, 0.0111, 0.963], ["O", 0.858, 0.4555, 0.8007], ["O", 0.3917, 0.4707, 0.7377], ["O", 0.7478, 0.1835, 0.7912], ["O", 0.1986, 0.1954, 0.7393], ["O", 0.562, 0.0328, 0.7535], ["O", 0.4446, 0.9976, 0.8559], ["Mg", 0.003, 0.8758, 0.7849], ["O", 0.6692, 0.9619, 0.6947], ["Mg", 0.7792, 0.2955, 0.8277], ["Mg", 0.0617, 0.0301, 0.7191], ["Si", 0.6975, 0.0465, 0.7713], ["O", 0.4903, 0.5033, 0.6449], ["Mg", 0.1678, 0.5774, 0.7266], ["Si", 0.6558, 0.6689, 0.9486], ["Mg", 0.0221, 0.3348, 0.6624], ["O", 0.6857, 0.7789, 0.852], ["Mg", 0.4984, 0.3931, 0.8071], ["O", 0.3448, 0.6474, 0.6459], ["O", 0.8205, 0.7483, 0.8065], ["Mg", 0.7165, 0.8174, 0.892], ["Mg", 0.9319, 0.604, 0.8293], ["O", 0.175, 0.8444, 0.9602], ["Si", 0.4686, 0.6258, 0.7246], ["O", 0.661, 0.3336, 0.645], ["O", 0.8997, 0.9509, 0.9109], ["O", 0.3293, 0.3511, 0.6841], ["Mg", 0.6223, 0.0308, 0.8747], ["O", 0.1674, 0.2203, 0.9043], ["Si", 0.198, 0.1494, 0.8208], ["Mg", 0.8317, 0.5333, 0.9358], ["Mg", 0.1943, 0.3398, 0.7149], ["O", 0.0068, 0.17, 0.6932], ["Mg", 0.4771, 0.7698, 0.809], ["O", 0.1636, 0.9562, 0.9013], ["O", 0.6766, 0.1603, 0.9123], ["O", 0.0806, 0.1043, 0.8461], ["Mg", 0.3243, 0.4988, 0.9456], ["O", 0.8418, 0.441, 0.8599], ["Si", 0.1504, 0.3578, 0.8944], ["Mg", 0.8855, 0.219, 0.7194], ["Mg", 0.9753, 0.3398, 0.9512], ["O", 0.5431, 0.2851, 0.707], ["Mg", 0.3162, 0.1684, 0.9035], ["Mg", 0.7059, 0.7671, 0.7743], ["Mg", 0.1753, 0.6632, 0.667], ["O", 0.7899, 0.2937, 0.6928], ["O", 0.203, 0.4946, 0.6878], ["O", 0.0109, 0.0153, 0.6428], ["Mg", 0.044, 0.0277, 0.8828], ["O", 0.8475, 0.1719, 0.644], ["O", 0.0038, 0.3231, 0.9112], ["Mg", 0.8556, 0.3097, 0.8852], ["Si", 0.1273, 0.7921, 0.8935], ["Mg", 0.4174, 0.0583, 0.7731], ["Mg", 0.6819, 0.6827, 0.6649], ["Mg", 0.9912, 0.4302, 0.7762], ["Mg", 0.1531, 0.6694, 0.9432], ["Mg", 0.8428, 0.0037, 0.6643], ["O", 0.9812, 0.5124, 0.9605], ["O", 0.5779, 0.2498, 0.8276], ["O", 0.5087, 0.9804, 0.9609], ["O", 0.7992, 0.6655, 0.9613], ["Mg", 0.2334, 0.4614, 0.828], ["O", 0.9228, 0.855, 0.746], ["Si", 0.4439, 0.1389, 0.8459], ["O", 0.2974, 0.0766, 0.8269], ["O", 0.9982, 0.6954, 0.9159], ["O", 0.8449, 0.1415, 0.9598], ["O", 0.3365, 0.6749, 0.8424], ["Mg", 0.5126, 0.8401, 0.6641], ["O", 0.4906, 0.2702, 0.7733], ["O", 0.3632, 0.8741, 0.6903], ["Mg", 0.0016, 0.1238, 0.9374], ["O", 0.1641, 0.8201, 0.6442], ["O", 0.511, 0.0066, 0.6439], ["Mg", 0.0095, 0.8528, 0.6611], ["O", 0.056, 0.3645, 0.7413], ["O", 0.4848, 0.6273, 0.6885], ["O", 0.5105, 0.5342, 0.9622], ["O", 0.3561, 0.8539, 0.797], ["Si", 0.6794, 0.6767, 0.8271], ["O", 0.3044, 0.319, 0.8201], ["O", 0.0064, 0.4979, 0.6459], ["O", 0.1159, 0.363, 0.8613], ["O", 0.6837, 0.3966, 0.9102], ["Mg", 0.2129, 0.8687, 0.7131], ["O", 0.6581, 0.6533, 0.9151], ["Mg", 0.8376, 0.5013, 0.6591], ["Mg", 0.6919, 0.3243, 0.7772], ["O", 0.3416, 0.1622, 0.6447], ["O", 0.1037, 0.0802, 0.7927], ["Mg", 0.3832, 0.7077, 0.8856], ["O", 0.0981, 0.7529, 0.8604], ["O", 0.4421, 0.1599, 0.9313], ["O", 0.7834, 0.3889, 0.742], ["O", 0.1964, 0.3583, 0.6427], ["O", 0.3841, 0.7068, 0.7325], ["Si", 0.3397, 0.4949, 0.6653], ["Mg", 0.9766, 0.2049, 0.8361], ["Mg", 0.6518, 0.4088, 0.8682], ["O", 0.1501, 0.3311, 0.9608], ["O", 0.1483, 0.624, 0.7676], ["O", 0.6541, 0.905, 0.7897], ["Mg", 0.33, 0.9882, 0.661], ["O", 0.6866, 0.321, 0.9598], ["O", 0.821, 0.0645, 0.7486], ["Mg", 0.0003, 0.8599, 0.9372], ["Mg", 0.8981, 0.7027, 0.7155], ["Mg", 0.408, 0.3006, 0.7359], ["O", 0.6457, 0.5228, 0.8377], ["O", 0.4456, 0.2349, 0.8725], ["O", 0.0707, 0.6768, 0.7058]]}, "structure_after_r2scan": {"lattice_angstrom": [[9.567, 5.524, 0.0], [-9.567, 5.524, 0.0], [0.0, 0.0, 46.445]], "sites_fractional": [["Ga", 0.0024, 0.501, 0.6049], ["Ga", 0.1646, 0.8306, 0.6041], ["Ga", 0.0024, 0.0048, 0.6029], ["Ga", 0.1731, 0.3389, 0.6023], ["Ga", 0.3355, 0.6644, 0.6046], ["Ga", 0.3341, 0.1667, 0.6044], ["Ga", 0.4993, 0.5022, 0.6041], ["Ga", 0.6681, 0.8345, 0.6045], ["Ga", 0.5009, 0.002, 0.604], ["Ga", 0.6638, 0.3324, 0.6048], ["Ga", 0.835, 0.6718, 0.6035], ["Ga", 0.8341, 0.1682, 0.6041], ["N", 0.169, 0.6657, 0.5907], ["N", 0.3324, 0.9993, 0.5904], ["N", 0.1705, 0.1706, 0.5897], ["N", 0.3374, 0.5038, 0.5889], ["N", 0.4999, 0.8337, 0.5908], ["N", 0.4998, 0.3351, 0.5906], ["N", 0.6665, 0.6673, 0.5902], ["N", 0.8333, 0.0017, 0.59], ["N", 0.6676, 0.1688, 0.5902], ["N", 0.8341, 0.5009, 0.5913], ["N", 0.0018, 0.8364, 0.5897], ["N", 0.002, 0.3349, 0.5904], ["Ga", 0.1672, 0.6664, 0.5487], ["Ga", 0.3332, 0.9999, 0.5486], ["Ga", 0.1675, 0.1672, 0.5481], ["Ga", 0.3343, 0.501, 0.5477], ["Ga", 0.4999, 0.8333, 0.5488], ["Ga", 0.5, 0.3337, 0.5486], ["Ga", 0.6665, 0.6668, 0.5484], ["Ga", 0.833, 0.0001, 0.5483], ["Ga", 0.6668, 0.1671, 0.5485], ["Ga", 0.8334, 0.4999, 0.5489], ["Ga", 0.0004, 0.8337, 0.5482], ["Ga", 1.0, 0.3336, 0.5485], ["N", 0.0, 0.5, 0.5344], ["N", 0.1667, 0.8333, 0.5344], ["N", 0.0, 0.0, 0.5344], ["N", 0.1667, 0.3333, 0.5344], ["N", 0.3333, 0.6667, 0.5344], ["N", 0.3333, 0.1667, 0.5344], ["N", 0.5, 0.5, 0.5344], ["N", 0.6667, 0.8333, 0.5344], ["N", 0.5, 0.0, 0.5344], ["N", 0.6667, 0.3333, 0.5344], ["N", 0.8333, 0.6667, 0.5344], ["N", 0.8333, 0.1667, 0.5344], ["Ga", 0.0, 0.5, 0.4923], ["Ga", 0.1667, 0.8333, 0.4923], ["Ga", 0.0, 0.0, 0.4923], ["Ga", 0.1667, 0.3333, 0.4923], ["Ga", 0.3333, 0.6667, 0.4923], ["Ga", 0.3333, 0.1667, 0.4923], ["Ga", 0.5, 0.5, 0.4923], ["Ga", 0.6667, 0.8333, 0.4923], ["Ga", 0.5, 0.0, 0.4923], ["Ga", 0.6667, 0.3333, 0.4923], ["Ga", 0.8333, 0.6667, 0.4923], ["Ga", 0.8333, 0.1667, 0.4923], ["N", 0.1667, 0.6667, 0.4785], ["N", 0.3333, 1.0, 0.4785], ["N", 0.1667, 0.1667, 0.4785], ["N", 0.3333, 0.5, 0.4785], ["N", 0.5, 0.8333, 0.4785], ["N", 0.5, 0.3333, 0.4785], ["N", 0.6667, 0.6667, 0.4785], ["N", 0.8333, 1.0, 0.4785], ["N", 0.6667, 0.1667, 0.4785], ["N", 0.8333, 0.5, 0.4785], ["N", 0.0, 0.8333, 0.4785], ["N", 1.0, 0.3333, 0.4785], ["Ga", 0.1667, 0.6667, 0.4363], ["Ga", 0.3333, 1.0, 0.4363], ["Ga", 0.1667, 0.1667, 0.4363], ["Ga", 0.3333, 0.5, 0.4363], ["Ga", 0.5, 0.8333, 0.4363], ["Ga", 0.5, 0.3333, 0.4363], ["Ga", 0.6667, 0.6667, 0.4363], ["Ga", 0.8333, 1.0, 0.4363], ["Ga", 0.6667, 0.1667, 0.4363], ["Ga", 0.8333, 0.5, 0.4363], ["Ga", 0.0, 0.8333, 0.4363], ["Ga", 1.0, 0.3333, 0.4363], ["N", 0.0, 0.5, 0.4226], ["N", 0.1667, 0.8333, 0.4226], ["N", 0.0, 0.0, 0.4226], ["N", 0.1667, 0.3333, 0.4226], ["N", 0.3333, 0.6667, 0.4226], ["N", 0.3333, 0.1667, 0.4226], ["N", 0.5, 0.5, 0.4226], ["N", 0.6667, 0.8333, 0.4226], ["N", 0.5, 0.0, 0.4226], ["N", 0.6667, 0.3333, 0.4226], ["N", 0.8333, 0.6667, 0.4226], ["N", 0.8333, 0.1667, 0.4226], ["Ga", 0.0, 0.5, 0.3804], ["Ga", 0.1667, 0.8333, 0.3804], ["Ga", 0.0, 0.0, 0.3804], ["Ga", 0.1667, 0.3333, 0.3804], ["Ga", 0.3333, 0.6667, 0.3804], ["Ga", 0.3333, 0.1667, 0.3804], ["Ga", 0.5, 0.5, 0.3804], ["Ga", 0.6667, 0.8333, 0.3804], ["Ga", 0.5, 0.0, 0.3804], ["Ga", 0.6667, 0.3333, 0.3804], ["Ga", 0.8333, 0.6667, 0.3804], ["Ga", 0.8333, 0.1667, 0.3804], ["N", 0.1667, 0.6667, 0.3666], ["N", 0.3333, 1.0, 0.3666], ["N", 0.1667, 0.1667, 0.3666], ["N", 0.3333, 0.5, 0.3666], ["N", 0.5, 0.8333, 0.3666], ["N", 0.5, 0.3333, 0.3666], ["N", 0.6667, 0.6667, 0.3666], ["N", 0.8333, 1.0, 0.3666], ["N", 0.6667, 0.1667, 0.3666], ["N", 0.8333, 0.5, 0.3666], ["N", 0.0, 0.8333, 0.3666], ["N", 1.0, 0.3333, 0.3666], ["H", 0.3333, 1.0, 0.3447], ["H", 0.1667, 0.1667, 0.3447], ["H", 0.3333, 0.5, 0.3447], ["H", 0.5, 0.8333, 0.3447], ["H", 0.6667, 0.6667, 0.3447], ["H", 0.6667, 0.1667, 0.3447], ["H", 0.8333, 0.5, 0.3447], ["H", 0.0, 0.8333, 0.3447], ["H", 1.0, 0.3333, 0.3447], ["Ga", 0.9975, 0.5057, 0.0004], ["Ga", 0.167, 0.8358, 0.9991], ["Ga", 0.0018, 0.9986, 0.9999], ["Ga", 0.1641, 0.3324, 0.9997], ["Ga", 0.33, 0.6665, 0.9992], ["Ga", 0.331, 0.1652, 0.0063], ["Ga", 0.4996, 0.5023, 0.0017], ["Ga", 0.665, 0.8314, 0.0009], ["Ga", 0.5027, 0.996, 0.9987], ["Ga", 0.6682, 0.3266, 0.9989], ["Ga", 0.8298, 0.6661, 0.0018], ["Ga", 0.8308, 0.1575, 0.9987], ["N", 0.1649, 0.6689, 0.0141], ["N", 0.3361, 0.0006, 0.0135], ["N", 0.1666, 0.1685, 0.0149], ["N", 0.3312, 0.4981, 0.0139], ["N", 0.4982, 0.8294, 0.0141], ["N", 0.5019, 0.333, 0.0124], ["N", 0.6651, 0.6659, 0.0153], ["N", 0.8338, 0.996, 0.014], ["N", 0.6675, 0.1625, 0.0136], ["N", 0.8277, 0.4978, 0.0138], ["N", 0.9991, 0.8306, 0.0139], ["N", 0.9955, 0.3333, 0.0126], ["Ga", 0.1666, 0.667, 0.0558], ["Ga", 0.3339, 0.9982, 0.0562], ["Ga", 0.1652, 0.1672, 0.0568], ["Ga", 0.3324, 0.5001, 0.0557], ["Ga", 0.4996, 0.8325, 0.0557], ["Ga", 0.5021, 0.3347, 0.0562], ["Ga", 0.667, 0.6675, 0.0567], ["Ga", 0.8332, 0.9997, 0.0558], ["Ga", 0.6671, 0.1657, 0.0554], ["Ga", 0.8329, 0.4998, 0.0559], ["Ga", 0.0002, 0.833, 0.0558], ["Ga", 0.9988, 0.3331, 0.0552], ["N", 0.0, 0.5, 0.0697], ["N", 0.1667, 0.8333, 0.0697], ["N", 0.0, 0.0, 0.0697], ["N", 0.1667, 0.3333, 0.0697], ["N", 0.3333, 0.6667, 0.0697], ["N", 0.3333, 0.1667, 0.0697], ["N", 0.5, 0.5, 0.0697], ["N", 0.6667, 0.8333, 0.0697], ["N", 0.5, 0.0, 0.0697], ["N", 0.6667, 0.3333, 0.0697], ["N", 0.8333, 0.6667, 0.0697], ["N", 0.8333, 0.1667, 0.0697], ["Ga", 0.0, 0.5, 0.1118], ["Ga", 0.1667, 0.8333, 0.1118], ["Ga", 0.0, 0.0, 0.1118], ["Ga", 0.1667, 0.3333, 0.1118], ["Ga", 0.3333, 0.6667, 0.1118], ["Ga", 0.3333, 0.1667, 0.1118], ["Ga", 0.5, 0.5, 0.1118], ["Ga", 0.6667, 0.8333, 0.1118], ["Ga", 0.5, 0.0, 0.1118], ["Ga", 0.6667, 0.3333, 0.1118], ["Ga", 0.8333, 0.6667, 0.1118], ["Ga", 0.8333, 0.1667, 0.1118], ["N", 0.1667, 0.6667, 0.1256], ["N", 0.3333, 1.0, 0.1256], ["N", 0.1667, 0.1667, 0.1256], ["N", 0.3333, 0.5, 0.1256], ["N", 0.5, 0.8333, 0.1256], ["N", 0.5, 0.3333, 0.1256], ["N", 0.6667, 0.6667, 0.1256], ["N", 0.8333, 1.0, 0.1256], ["N", 0.6667, 0.1667, 0.1256], ["N", 0.8333, 0.5, 0.1256], ["N", 0.0, 0.8333, 0.1256], ["N", 1.0, 0.3333, 0.1256], ["Ga", 0.1667, 0.6667, 0.1678], ["Ga", 0.3333, 1.0, 0.1678], ["Ga", 0.1667, 0.1667, 0.1678], ["Ga", 0.3333, 0.5, 0.1678], ["Ga", 0.5, 0.8333, 0.1678], ["Ga", 0.5, 0.3333, 0.1678], ["Ga", 0.6667, 0.6667, 0.1678], ["Ga", 0.8333, 1.0, 0.1678], ["Ga", 0.6667, 0.1667, 0.1678], ["Ga", 0.8333, 0.5, 0.1678], ["Ga", 0.0, 0.8333, 0.1678], ["Ga", 1.0, 0.3333, 0.1678], ["N", 0.0, 0.5, 0.1815], ["N", 0.1667, 0.8333, 0.1815], ["N", 0.0, 0.0, 0.1815], ["N", 0.1667, 0.3333, 0.1815], ["N", 0.3333, 0.6667, 0.1815], ["N", 0.3333, 0.1667, 0.1815], ["N", 0.5, 0.5, 0.1815], ["N", 0.6667, 0.8333, 0.1815], ["N", 0.5, 0.0, 0.1815], ["N", 0.6667, 0.3333, 0.1815], ["N", 0.8333, 0.6667, 0.1815], ["N", 0.8333, 0.1667, 0.1815], ["Ga", 0.0, 0.5, 0.2237], ["Ga", 0.1667, 0.8333, 0.2237], ["Ga", 0.0, 0.0, 0.2237], ["Ga", 0.1667, 0.3333, 0.2237], ["Ga", 0.3333, 0.6667, 0.2237], ["Ga", 0.3333, 0.1667, 0.2237], ["Ga", 0.5, 0.5, 0.2237], ["Ga", 0.6667, 0.8333, 0.2237], ["Ga", 0.5, 0.0, 0.2237], ["Ga", 0.6667, 0.3333, 0.2237], ["Ga", 0.8333, 0.6667, 0.2237], ["Ga", 0.8333, 0.1667, 0.2237], ["N", 0.1667, 0.6667, 0.2375], ["N", 0.3333, 1.0, 0.2375], ["N", 0.1667, 0.1667, 0.2375], ["N", 0.3333, 0.5, 0.2375], ["N", 0.5, 0.8333, 0.2375], ["N", 0.5, 0.3333, 0.2375], ["N", 0.6667, 0.6667, 0.2375], ["N", 0.8333, 1.0, 0.2375], ["N", 0.6667, 0.1667, 0.2375], ["N", 0.8333, 0.5, 0.2375], ["N", 0.0, 0.8333, 0.2375], ["N", 1.0, 0.3333, 0.2375], ["H", 0.3333, 1.0, 0.2594], ["H", 0.1667, 0.1667, 0.2594], ["H", 0.3333, 0.5, 0.2594], ["H", 0.5, 0.8333, 0.2594], ["H", 0.6667, 0.6667, 0.2594], ["H", 0.6667, 0.1667, 0.2594], ["H", 0.8333, 0.5, 0.2594], ["H", 0.0, 0.8333, 0.2594], ["H", 1.0, 0.3333, 0.2594], ["O", 0.8001, 0.1669, 0.8541], ["Mg", 0.0879, 0.2266, 0.7685], ["Si", 0.2116, 0.7775, 0.7787], ["Si", 0.6949, 0.3845, 0.709], ["O", 0.1569, 0.9868, 0.6901], ["O", 0.6703, 0.8361, 0.644], ["Mg", 0.1727, 0.168, 0.6643], ["Mg", 0.4811, 0.3337, 0.665], ["O", 0.2428, 0.8991, 0.7546], ["O", 0.6692, 0.8145, 0.9607], ["O", 0.5777, 0.8735, 0.8996], ["O", 0.5608, 0.6404, 0.8015], ["O", 0.8559, 0.8604, 0.6904], ["O", 0.8383, 0.6784, 0.6431], ["O", 0.2888, 0.507, 0.9042], ["Si", 0.6162, 0.252, 0.9285], ["Mg", 0.6713, 0.1619, 0.6634], ["O", 0.2659, 0.7842, 0.907], ["Mg", 0.7419, 0.8932, 0.7172], ["Mg", 0.2695, 0.8162, 0.8355], ["O", 0.7395, 0.5308, 0.691], ["Mg", 0.3574, 0.9529, 0.9369], ["Mg", 0.4817, 0.9052, 0.7191], ["O", 0.6185, 0.7176, 0.7361], ["Mg", 0.6622, 0.9862, 0.9369], ["O", 0.1022, 0.7731, 0.8034], ["O", 0.0707, 0.3321, 0.8029], ["O", 0.301, 0.6451, 0.9609], ["O", 0.0443, 0.0126, 0.9626], ["O", 0.8575, 0.4559, 0.7985], ["O", 0.3768, 0.466, 0.7371], ["O", 0.7586, 0.195, 0.7863], ["O", 0.179, 0.1838, 0.7371], ["O", 0.5619, 0.0301, 0.7523], ["O", 0.4449, 0.9915, 0.8556], ["Mg", 0.0045, 0.8679, 0.7867], ["O", 0.65, 0.9715, 0.6929], ["Mg", 0.7732, 0.2945, 0.8254], ["Mg", 0.0343, 0.0086, 0.7182], ["Si", 0.7013, 0.0477, 0.7692], ["O", 0.4852, 0.5045, 0.6443], ["Mg", 0.1608, 0.5737, 0.7263], ["Si", 0.658, 0.6693, 0.9482], ["Mg", 0.0208, 0.3384, 0.6612], ["O", 0.6795, 0.7726, 0.8516], ["Mg", 0.4959, 0.3729, 0.8074], ["O", 0.3411, 0.6483, 0.6452], ["O", 0.8274, 0.7309, 0.8104], ["Mg", 0.7185, 0.8173, 0.8912], ["Mg", 0.9238, 0.6085, 0.8265], ["O", 0.1794, 0.8461, 0.9599], ["Si", 0.4584, 0.6225, 0.7245], ["O", 0.6572, 0.3318, 0.6449], ["O", 0.9024, 0.9515, 0.9103], ["O", 0.3208, 0.3512, 0.6832], ["Mg", 0.6246, 0.0326, 0.8741], ["O", 0.169, 0.2221, 0.9036], ["Si", 0.1947, 0.1434, 0.8207], ["Mg", 0.8353, 0.5356, 0.9355], ["Mg", 0.1823, 0.3356, 0.7136], ["O", 0.0015, 0.1828, 0.6903], ["Mg", 0.4891, 0.7745, 0.8084], ["O", 0.1673, 0.9579, 0.9012], ["O", 0.6781, 0.1625, 0.9117], ["O", 0.0755, 0.1012, 0.8455], ["Mg", 0.3269, 0.4998, 0.9449], ["O", 0.8347, 0.4403, 0.858], ["Si", 0.1532, 0.3605, 0.8937], ["Mg", 0.882, 0.2205, 0.7177], ["Mg", 0.9785, 0.3412, 0.9504], ["O", 0.526, 0.2871, 0.706], ["Mg", 0.3202, 0.1718, 0.9036], ["Mg", 0.7181, 0.7648, 0.7724], ["Mg", 0.1726, 0.6652, 0.6673], ["O", 0.7726, 0.299, 0.697], ["O", 0.1969, 0.4965, 0.6871], ["O", 0.0088, 0.0176, 0.6421], ["Mg", 0.0475, 0.0276, 0.8824], ["O", 0.839, 0.1755, 0.6439], ["O", 0.0067, 0.3287, 0.9103], ["Mg", 0.8588, 0.3152, 0.8833], ["Si", 0.1318, 0.7937, 0.8933], ["Mg", 0.421, 0.0558, 0.7732], ["Mg", 0.6795, 0.6801, 0.6662], ["Mg", 0.0006, 0.4298, 0.778], ["Mg", 0.1561, 0.6709, 0.9427], ["Mg", 0.8425, 0.0089, 0.6632], ["O", 0.9841, 0.5137, 0.96], ["O", 0.5689, 0.2362, 0.8255], ["O", 0.5129, 0.9816, 0.9604], ["O", 0.8001, 0.665, 0.9611], ["Mg", 0.241, 0.4597, 0.8273], ["O", 0.909, 0.8248, 0.7494], ["Si", 0.441, 0.1309, 0.8458], ["O", 0.2915, 0.0694, 0.828], ["O", 0.0017, 0.6972, 0.9157], ["O", 0.8485, 0.1429, 0.9591], ["O", 0.3423, 0.673, 0.8414], ["Mg", 0.5046, 0.8389, 0.6631], ["O", 0.488, 0.2637, 0.7716], ["O", 0.3427, 0.8629, 0.6892], ["Mg", 0.0054, 0.125, 0.9369], ["O", 0.1552, 0.819, 0.6437], ["O", 0.502, 0.0058, 0.6437], ["Mg", 0.0009, 0.8536, 0.6621], ["O", 0.0445, 0.3615, 0.741], ["O", 0.4773, 0.626, 0.6883], ["O", 0.5124, 0.5345, 0.9617], ["O", 0.3623, 0.853, 0.7965], ["Si", 0.6751, 0.668, 0.8272], ["O", 0.3038, 0.3117, 0.8195], ["O", 0.0012, 0.4999, 0.6453], ["O", 0.1195, 0.3649, 0.8606], ["O", 0.6846, 0.3985, 0.9105], ["Mg", 0.1953, 0.8608, 0.713], ["O", 0.6598, 0.6542, 0.9147], ["Mg", 0.8329, 0.5061, 0.6571], ["Mg", 0.6975, 0.3352, 0.7729], ["O", 0.3349, 0.1621, 0.6442], ["O", 0.1033, 0.0741, 0.7922], ["Mg", 0.3892, 0.7088, 0.8843], ["O", 0.1022, 0.7539, 0.8604], ["O", 0.445, 0.1623, 0.9317], ["O", 0.7634, 0.4535, 0.74], ["O", 0.1938, 0.3635, 0.6417], ["O", 0.3759, 0.7058, 0.7316], ["Si", 0.3344, 0.4964, 0.665], ["Mg", 0.9776, 0.2068, 0.8358], ["Mg", 0.6493, 0.4099, 0.8688], ["O", 0.153, 0.3317, 0.9602], ["O", 0.1501, 0.621, 0.7677], ["O", 0.6667, 0.9121, 0.7887], ["Mg", 0.3192, 0.9866, 0.661], ["O", 0.6914, 0.3217, 0.9598], ["O", 0.8186, 0.0599, 0.7453], ["Mg", 0.0064, 0.8634, 0.9366], ["Mg", 0.8796, 0.6578, 0.7236], ["Mg", 0.3921, 0.2939, 0.7358], ["O", 0.624, 0.5097, 0.838], ["O", 0.4492, 0.2303, 0.8725], ["O", 0.0556, 0.6657, 0.7067]]}, "definitions": "The barrier for holes is the channel's valence edge less the insulator's, and that for electrons is the insulator's conduction edge less the channel's. By our own rule, the glass's valence edge passes over one filled level for every 20 anions, which in oxides usually puts it 0.2 to 0.7 eV under the highest, and with nitrogen can put it further. Its conduction edge passes over up to as many empty levels that are spread over fewer than ten atoms.", "run_times": ["r²SCAN and HSE06 on the channel's crystal (4 atoms): 11 s on 16 vCPUs (Intel Xeon).", "melt, quench and vibrations of the glass with PET-MAD, 6 runs (132 atoms): 2,830 to 3,625 s each on 4 vCPUs (AMD EPYC).", "r²SCAN relaxation of the glass in the DFT code, 6 runs (132 atoms): 139 to 285 s each on 16 vCPUs (AMD EPYC, Intel Xeon).", "levels of the glass in the DFT code, once with HSE06 and twice with dielectric-dependent PBE0, 6 runs (132 atoms): 309 to 537 s each on 16 vCPUs (AMD EPYC, Intel Xeon).", "melt and quench of the insulator on the channel with PET-MAD, 10 runs (309 atoms): 783 to 2,295 s each on 16 vCPUs (AMD EPYC, Intel Xeon).", "r²SCAN relaxation of the stack in the DFT code, 10 runs (399 atoms): 324 to 617 s each on 16 vCPUs (AMD EPYC, Intel Xeon)."]}